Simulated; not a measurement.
{"formula": "Cs5As2Br2", "space_group": "Cmce", "property": "effective masses", "method": {"name": "r²SCAN+rVV10 without spin–orbit coupling or phonons, as the bare bands' conductivity masses, averaged over each edge's carriers at 300 K", "program": "The DFT code and BoltzTraP2 26.3.1", "known_error": "We have no test on magnets or on bands as narrow as its holes', whose masses depend strongly on the functional, and whose real carriers often hop as small polarons."}, "notes": ["A carrier's mass is the harmonic mean over directions.", "The distance to the next band is the least at one k-point, among the states within 0.1 eV of the edge.", "The masses are averaged over magnetic domains.", "The moments are held in their order, which a real crystal may have lost at 300 K. Another order, even of nearly the same energy, can halve or double a heavy mass.", "Values are capped at 50 mₑ. A heavier mass is only rough, and the interpolation's noise can make it far too light.", "The remaining notes are on the crystal's structure and ground state.", "r²SCAN+rVV10 can choose the wrong magnetic order, or give one to a crystal that really has none."], "caution": "Some of these results are doubtful; see the notes after them.", "structure": {"cell": {"a": 18.664, "b": 9.057, "c": 9.081}, "sites": [["Cs", "4a", 0, 0, 0], ["Cs", "16g", 0.1399, 0.1757, 0.3252], ["As", "8f", 0, 0.0938, 0.5935], ["Br", "8d", 0.2057, 0, 0]], "relaxed_in": "r²SCAN+rVV10", "starting_structure": "a calculated one from the Alexandria database"}, "values": {"electron_mass_mₑ": 2.3, "electron_masses_by_direction_mₑ": {"along b": 1.5, "along c": 1.5, "along a": "over 50"}, "electron_density_of_states_mass_mₑ": 3.7, "effective_density_of_conduction_states_at_300_K_per_cm3": 1.8e+20, "distance_to_the_next_conduction_band_of_its_spin_eV": 0.0, "hole_mass_mₑ": "over 50", "hole_masses_by_direction_mₑ": {"along c": 35, "along b": 36, "along a": "over 50"}, "hole_density_of_states_mass_mₑ": 13, "effective_density_of_valence_states_at_300_K_per_cm3": 1.2e+21, "distance_to_the_next_valence_band_of_its_spin_eV": 0.0}, "ground_state": {"method": "r²SCAN+rVV10", "program": "dft", "energy_above_hull_meV_per_atom": 18, "magnetic_order": "antiferromagnetic"}, "notes_on_the_results": {"notes": ["Electrons: 1.50 mₑ along b, 1.52 along c and 430 along a, with a harmonic mean of 2.26. Their density-of-states mass, with all bands and valleys, is 3.69 mₑ. At the edge's own wavevector, the next band of its spin lies 0.15 eV higher. Among the states within 0.1 eV of the edge, that vertical distance falls to zero.", "Holes: 34.8 mₑ along c, 36.2 along b and 680 along a, with a harmonic mean of 52. Their density-of-states mass, with all bands and valleys, is 13.1 mₑ. At the edge's own wavevector, the next band of its spin lies 0.01 eV lower. Among the states within 0.1 eV of the edge, that vertical distance falls to zero.", "The gap of these bands, 0.27 eV, is well under HSE06's, 0.71, so their edges may be other states than the real ones, or have other shapes.", "The magnetic cell is twice as large as the crystal's primitive cell. That folds the bands, so the next band can be the same one, brought from another wavevector.", "The remaining notes are on the crystal's structure and ground state.", "In r²SCAN+rVV10, a gap as narrow as this crystal's is often half the real one, or less."]}, "run_times": {"this_property": ["r²SCAN+rVV10 single point with band energies, 5 runs (36 atoms, 72 k-points, spin-polarised): from 2.0 min (bands at 19 k-points) to 13 min (bands at 320 k-points) on 16 vCPUs, summing to 37 min.", "BoltzTraP2, band interpolation and Boltzmann transport (36 atoms, 14 bands, 413 irreducible k-points): 4 s on 4 vCPUs (AMD EPYC).", "Together these used 9.8 vCPU-hours."]}}